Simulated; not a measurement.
{"formula": "Pd2GaAl", "space_group": "P2_1", "property": "Bader charges", "method": {"name": "r²SCAN, with Bader's analysis of the density", "program": "our DFT code", "known_error": "In our tests on over 100 crystals, our DFT code's and VASP's mean charges of an element differed by 0.01 e in the median, and by about 0.3 e at most, in perchlorates, where our DFT code's match a calculation with all the electrons."}, "notes": ["Sites are numbered by element in the order of the structure's list, and are given only where an element's atoms differ by 0.05 e or more.", "A Bader charge is not an oxidation state: in a salt it's usually smaller, and in an alloy it also counts how the atoms share the space.", "Our own script averages the atoms' charges, and gives any maximum of the density on a bond between two like atoms of a non-metal or metalloid to those atoms.", "Electrons between the atoms, as in an electride, count as an atom's unless the density has a maximum there."], "values": {"mean_charges_e": {"Pd": -1.16, "Ga": 0.5, "Al": 1.83}, "charges_of_unlike_sites_e": {"Pd1": -1.23, "Pd2": -1.1}, "mean_basin_volumes_Å3": {"Pd": 19.4, "Ga": 12.5, "Al": 6.8}}, "structure": {"cell": {"a": 4.878, "b": 4.888, "c": 4.878, "beta": 89.94}, "sites": [["Pd", "2a", 0.1047, 0, 0.1468], ["Pd", "2a", 0.3939, 0.2097, 0.6448], ["Ga", "2a", 0.4029, 0.698, 0.8409], ["Al", "2a", 0.0925, 0.5096, 0.3446]], "relaxed_in": "r²SCAN", "starting_structure": "a calculated one from the Open Quantum Materials Database"}, "ground_state": {"method": "r²SCAN", "program": "our DFT code", "energy_above_hull_meV_per_atom": 2, "magnetic_order": "none"}, "run_times": {"this_property": ["Our DFT code, r²SCAN single point with Bader charges (8 atoms, 686 k-points): 22 s on 16 vCPUs (AMD EPYC)."]}}